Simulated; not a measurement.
{"material": "amorphous SiO₂/largely crystalline HfO₂ with an oxide layer of 75% Ac and 25% Ga", "family": "dipole layers between amorphous silica and largely crystalline hafnia", "design": {"dopant": "Ac", "codopant": "Ga", "share": 25}, "added_cations_1e14_per_cm2": {"Ac": 5.44, "Ga": 1.81}, "method": "Learned potentials made this structure. NEP89 quenched the two films, and PET-MAD relaxed them, and then, with every mass set to 25 u, melted the middle of the stack at 5000 K, held it at 3200 K for 4.5 ps, cooled it to 1400 K in 9 ps and then to 100 K, and relaxed it. r²SCAN at 500 eV (PAW, Γ point, dipole correction) then relaxed it for up to 12 steps, towards 0.12 eV/Å. Atoms tagged 0 stayed where the potentials put them, and those tagged 2 moved as one body. The undoped stacks' and crystalline oxides' values were calculated beforehand in the DFT code, with the same PAW files. A threshold shift is the vacuum step of a blank, which is the same stack with a layer of HfO₂, less this stack's.", "check_against_measurements": "This method missed its check: for six elements, differences between mean shifts were 0.32 V off, where 0.25 was allowed and predicting no change gives 0.44. That supports a large change's direction, and not its size. The other quantities are unchecked. No measured shift was compared for Ac. No measured shift was compared for Ga.", "limits": "There is no silicon channel, gate metal or fixed charge, and the layer was put at the interface by hand. The potentials have no explicit long-range electrostatics. PET-MAD's energies favour large dipoles more than r²SCAN's do, so it probably exaggerates differences between layers. The slab's free faces can set its gap. The melt's height is fixed by an assumed volume for each oxide, which the added thickness mostly repeats.", "note": "This is one small glass. Its step scatters from glass to glass by 0.6 to 1.2 V, depending on the layer, so only the mean of many is a prediction. A state's shares are as the DFT code divides it among the atoms, and another division would give other shares.", "zero_of_the_shifts": "The blank only adds HfO₂ to HfO₂, which should shift nothing, yet its vacuum step lies 0.26 ± 0.05 V from that of the stack with no layer, for an unknown cause. So the zero of these shifts is unsure by about that much, and those from the blank were mostly more negative than the measured ones.", "threshold_shift_of_all_cells_V": {"mean": -0.491, "standard_error": 0.072, "cells": 126, "mean_from_the_stack_with_no_layer": -0.238}, "r2SCAN": {"vacuum_step_hafnia_less_silica_eV": -0.389, "slab_gap_eV": 3.958, "highest_filled_state_shares": {"Si": 0.0, "O": 0.94, "Hf": 0.06, "Ga": 0.0, "Ac": 0.0}, "lowest_empty_state_shares": {"Si": 0.07, "O": 0.65, "Hf": 0.06, "Ga": 0.05, "Ac": 0.16}, "threshold_shift_V": -1.216, "largest_force_left_eV_per_angstrom": 0.062, "dopants": {"Ac": {"effective_coordination_number": 5.46, "oxygen_bond_angstrom": 2.544, "share_of_its_oxygens_on_Si": 0.52, "share_of_its_oxygens_on_Hf": 0.39}, "Ga": {"effective_coordination_number": 3.93, "oxygen_bond_angstrom": 1.857, "share_of_its_oxygens_on_Si": 0.38, "share_of_its_oxygens_on_Hf": 0.38}}, "Si_O_Si_bridges": 42, "oxygens_on_one_Si": 12, "O_O_bonds": 0}, "structure_from_the_learned_potentials": {"cell_angstrom": [10.5, 10.5, 30.0], "elements": "Si Si O O Si O O Si O Si Si Si O O O O Si Si O O O O Si O O O O O Si O Si O O O O O Si O Si O Si O O O O O O O O O Si O Si Si Si Si O Si O O O O O Si Si O O O O O O Si O Hf O Hf O O O O O O O O O Hf O Hf Hf O O O O O O Hf Hf O Hf Hf O O O O O O Hf Hf O Hf Hf Hf O O Hf O Hf O O Hf O Hf O O Hf Hf O Hf O O O O O O Hf O O O O Hf O Hf O O O O Ga O O O O O Ga O Ac Ac O Ac Ac Ac O Ac O O", "tags": "01100001000110100010110101011010010101101011100000010111000111101101010122212111112121121221121211112112222111212221222222221211222111221122111111111111111111111111", "positions_angstrom": [[4.136, 7.156, 6.518], [7.44, 0.62, 11.639], [8.242, 3.814, 11.758], [8.192, 3.64, 8.836], [0.783, 10.255, 6.17], [3.46, 0.611, 9.202], [5.888, 6.121, 8.736], [2.769, 6.519, 10.923], [10.328, 5.417, 8.115], [1.398, 2.364, 6.663], [1.23, 7.497, 6.089], [7.471, 10.403, 16.082], [6.812, 3.734, 17.405], [1.045, 3.868, 6.239], [2.43, 2.797, 10.119], [9.166, 0.664, 9.035], [3.33, 0.616, 7.594], [4.938, 7.411, 9.133], [6.236, 10.409, 15.04], [4.761, 0.127, 7.055], [8.169, 1.379, 12.926], [2.324, 2.538, 18.719], [5.347, 4.935, 7.714], [3.227, 0.889, 11.79], [4.253, 4.158, 8.624], [5.856, 0.54, 12.015], [7.31, 9.97, 7.271], [1.472, 6.475, 9.951], [8.966, 8.203, 11.174], [4.71, 5.647, 6.399], [8.417, 3.033, 10.317], [0.608, 2.029, 8.044], [0.932, 1.259, 5.534], [1.04, 0.58, 10.273], [3.703, 7.352, 8.077], [3.31, 4.977, 11.098], [5.804, 9.42, 7.339], [4.859, 2.816, 10.926], [1.288, 6.809, 15.834], [8.168, 1.87, 6.889], [10.492, 1.477, 9.418], [9.794, 10.191, 6.766], [8.291, 9.757, 11.299], [7.455, 1.731, 10.461], [2.25, 7.123, 12.338], [0.265, 6.257, 5.646], [1.03, 7.616, 7.718], [5.348, 8.243, 6.271], [2.071, 10.156, 7.188], [5.714, 8.797, 8.843], [7.937, 3.423, 7.263], [9.996, 2.65, 10.401], [8.584, 0.428, 7.513], [2.534, 1.183, 10.369], [3.768, 3.734, 10.129], [0.714, 7.092, 12.947], [6.418, 3.913, 7.086], [10.377, 4.962, 6.552], [2.784, 7.264, 5.661], [4.131, 7.339, 10.537], [10.266, 8.245, 12.226], [7.83, 3.778, 14.321], [10.183, 2.735, 13.578], [0.256, 6.779, 8.883], [4.66, 1.659, 12.103], [7.87, 7.227, 11.765], [2.973, 2.084, 6.965], [9.608, 7.656, 9.718], [0.846, 8.879, 5.319], [0.245, 5.576, 12.982], [8.918, 4.305, 6.308], [8.648, 2.985, 13.146], [3.609, 0.324, 24.617], [10.229, 7.322, 23.154], [6.095, 2.072, 22.854], [8.72, 5.406, 20.529], [6.093, 5.571, 22.861], [4.635, 7.298, 20.926], [8.471, 6.3, 16.15], [7.665, 3.568, 20.323], [4.595, 5.473, 19.005], [1.889, 5.637, 18.996], [0.844, 9.07, 22.861], [10.02, 2.506, 18.737], [0.842, 5.572, 22.867], [0.732, 7.362, 19.24], [5.37, 7.232, 17.144], [2.316, 2.073, 24.246], [5.913, 0.139, 19.356], [8.858, 3.821, 24.622], [8.818, 2.077, 22.658], [9.861, 5.33, 18.882], [9.989, 0.254, 21.008], [3.571, 2.079, 22.662], [4.798, 3.87, 21.014], [10.229, 3.822, 23.151], [3.47, 2.103, 20.534], [2.254, 3.824, 20.903], [2.004, 1.299, 17.119], [9.069, 2.018, 20.476], [6.094, 9.071, 22.858], [9.76, 7.305, 20.908], [10.107, 3.836, 21.029], [3.57, 9.07, 22.665], [3.607, 3.821, 24.62], [8.816, 5.571, 22.665], [2.315, 5.57, 24.25], [3.067, 9.199, 20.508], [8.56, 9.169, 15.806], [8.732, 9.204, 20.479], [2.315, 9.07, 24.249], [0.947, 3.896, 19.402], [8.858, 0.324, 24.612], [8.856, 7.322, 24.624], [7.564, 9.07, 24.246], [4.061, 4.396, 15.514], [10.232, 0.322, 23.145], [6.416, 3.82, 24.671], [3.566, 5.571, 22.664], [7.566, 2.073, 24.242], [3.606, 7.321, 24.619], [4.982, 0.322, 23.147], [6.419, 0.324, 24.672], [1.166, 3.82, 24.678], [3.294, 5.633, 20.598], [7.564, 5.57, 24.249], [7.73, 0.617, 20.017], [5.991, 3.977, 19.245], [1.169, 0.323, 24.672], [1.166, 7.324, 24.681], [6.416, 7.322, 24.674], [5.125, 2.057, 19.111], [4.792, 0.294, 21.032], [2.075, 7.336, 20.852], [4.978, 3.821, 23.146], [8.818, 9.068, 22.663], [1.428, 10.169, 16.173], [0.939, 5.234, 15.716], [0.844, 2.074, 22.858], [4.979, 7.32, 23.148], [1.046, 2.359, 15.804], [5.63, 7.311, 19.139], [1.75, 8.984, 18.975], [5.38, 6.957, 14.489], [6.668, 10.284, 17.486], [0.457, 7.422, 17.076], [9.105, 7.786, 16.971], [8.432, 1.228, 15.93], [2.312, 0.52, 20.604], [6.85, 8.757, 19.98], [3.832, 1.104, 16.524], [7.092, 5.952, 19.544], [4.501, 6.111, 15.867], [9.324, 8.456, 18.691], [1.87, 3.918, 14.008], [5.583, 2.526, 15.583], [4.459, 9.185, 18.874], [9.134, 3.946, 16.679], [4.292, 9.207, 16.144], [7.476, 6.375, 13.899], [4.42, 2.375, 13.504], [10.316, 0.297, 14.631], [2.872, 7.111, 15.978], [0.783, 7.674, 14.495]]}, "structure_after_r2SCAN": {"cell_angstrom": [10.5, 10.5, 30.0], "elements": "Si Si O O Si O O Si O Si Si Si O O O O Si Si O O O O Si O O O O O Si O Si O O O O O Si O Si O Si O O O O O O O O O Si O Si Si Si Si O Si O O O O O Si Si O O O O O O Si O Hf O Hf O O O O O O O O O Hf O Hf Hf O O O O O O Hf Hf O Hf Hf O O O O O O Hf Hf O Hf Hf Hf O O Hf O Hf O O Hf O Hf O O Hf Hf O Hf O O O O O O Hf O O O O Hf O Hf O O O O Ga O O O O O Ga O Ac Ac O Ac Ac Ac O Ac O O", "tags": "01100001000110100010110101011010010101101011100000010111000111101101010122212111112121121221121211112112222111212221222222221211222111221122111111111111111111111111", "positions_angstrom": [[4.136, 7.156, 6.518], [7.45, 0.581, 11.567], [8.246, 3.781, 11.758], [8.192, 3.64, 8.836], [0.783, 10.255, 6.17], [3.46, 0.611, 9.202], [5.888, 6.121, 8.736], [2.766, 6.506, 10.904], [10.328, 5.417, 8.115], [1.398, 2.364, 6.663], [1.23, 7.497, 6.089], [7.66, 10.296, 15.886], [7.043, 3.63, 17.3], [1.045, 3.868, 6.239], [2.427, 2.793, 10.104], [9.166, 0.664, 9.035], [3.33, 0.616, 7.594], [4.938, 7.411, 9.133], [6.453, 10.328, 14.81], [4.761, 0.127, 7.055], [8.238, 1.311, 12.814], [2.562, 2.365, 18.568], [5.347, 4.935, 7.714], [3.234, 0.874, 11.779], [4.253, 4.158, 8.624], [5.858, 0.479, 11.911], [7.31, 9.97, 7.271], [1.491, 6.441, 9.909], [8.939, 8.18, 11.103], [4.71, 5.647, 6.399], [8.413, 3.024, 10.317], [0.608, 2.029, 8.044], [0.932, 1.259, 5.534], [1.042, 0.576, 10.269], [3.703, 7.352, 8.077], [3.337, 4.97, 11.079], [5.804, 9.42, 7.339], [4.862, 2.786, 10.887], [1.436, 6.709, 15.687], [8.168, 1.87, 6.889], [10.491, 1.474, 9.419], [9.794, 10.191, 6.766], [8.275, 9.725, 11.188], [7.444, 1.724, 10.405], [2.218, 7.112, 12.294], [0.265, 6.257, 5.646], [1.03, 7.616, 7.718], [5.348, 8.243, 6.271], [2.071, 10.156, 7.188], [5.714, 8.797, 8.843], [7.937, 3.423, 7.263], [9.999, 2.652, 10.385], [8.584, 0.428, 7.513], [2.535, 1.182, 10.368], [3.773, 3.72, 10.123], [0.669, 7.036, 12.884], [6.418, 3.913, 7.086], [10.377, 4.962, 6.552], [2.784, 7.264, 5.661], [4.122, 7.343, 10.525], [10.216, 8.219, 12.189], [7.828, 3.638, 14.284], [10.222, 2.702, 13.567], [0.256, 6.779, 8.883], [4.7, 1.62, 12.067], [7.829, 7.175, 11.576], [2.973, 2.084, 6.965], [9.633, 7.683, 9.656], [0.846, 8.879, 5.319], [0.156, 5.548, 12.854], [8.918, 4.305, 6.308], [8.689, 2.893, 13.124], [3.862, 0.189, 24.435], [10.482, 7.187, 22.971], [6.348, 1.938, 22.671], [8.979, 5.271, 20.344], [6.346, 5.436, 22.678], [4.885, 7.158, 20.769], [8.66, 6.198, 15.979], [7.928, 3.438, 20.18], [4.834, 5.331, 18.863], [2.132, 5.512, 18.825], [1.097, 8.935, 22.679], [10.286, 2.352, 18.554], [1.095, 5.438, 22.684], [0.956, 7.24, 19.077], [5.527, 7.058, 17.019], [2.569, 1.938, 24.063], [6.142, 0.003, 19.151], [9.111, 3.686, 24.44], [9.072, 1.942, 22.475], [10.106, 5.191, 18.715], [10.218, 0.13, 20.838], [3.825, 1.944, 22.479], [5.051, 3.712, 20.857], [10.482, 3.687, 22.968], [3.724, 1.971, 20.336], [2.512, 3.693, 20.722], [2.154, 1.06, 17.006], [9.319, 1.882, 20.268], [6.347, 8.936, 22.676], [10.01, 7.181, 20.735], [10.378, 3.694, 20.848], [3.823, 8.935, 22.482], [3.86, 3.687, 24.437], [9.069, 5.436, 22.483], [2.568, 5.436, 24.068], [3.309, 9.065, 20.33], [8.755, 9.071, 15.637], [8.957, 9.09, 20.287], [2.568, 8.936, 24.066], [1.212, 3.758, 19.215], [9.111, 0.19, 24.43], [9.109, 7.187, 24.441], [7.817, 8.935, 24.064], [4.162, 4.268, 15.438], [10.485, 0.187, 22.962], [6.67, 3.686, 24.489], [3.82, 5.436, 22.481], [7.819, 1.938, 24.06], [3.86, 7.186, 24.436], [5.235, 0.188, 22.965], [6.672, 0.189, 24.489], [1.42, 3.685, 24.495], [3.528, 5.505, 20.42], [7.817, 5.436, 24.066], [7.999, 0.491, 19.726], [6.255, 3.864, 19.12], [1.422, 0.188, 24.489], [1.419, 7.189, 24.499], [6.669, 7.188, 24.492], [5.375, 1.936, 18.906], [5.063, 0.183, 20.852], [2.322, 7.2, 20.677], [5.231, 3.687, 22.964], [9.071, 8.933, 22.481], [1.515, 9.986, 16.035], [1.08, 5.137, 15.572], [1.097, 1.939, 22.676], [5.232, 7.185, 22.965], [1.312, 2.175, 15.65], [5.866, 7.184, 18.98], [1.927, 8.904, 18.854], [5.511, 6.848, 14.382], [6.807, 10.118, 17.261], [0.654, 7.289, 16.968], [9.304, 7.68, 16.786], [8.584, 1.137, 15.801], [2.576, 0.388, 20.49], [7.076, 8.648, 19.817], [3.969, 0.861, 16.418], [7.328, 5.827, 19.422], [4.639, 5.968, 15.745], [9.525, 8.331, 18.522], [2.06, 3.792, 13.927], [5.724, 2.398, 15.608], [4.687, 9.036, 18.729], [9.351, 3.815, 16.486], [4.579, 9.034, 15.869], [7.615, 6.188, 13.726], [4.503, 2.324, 13.466], [10.488, 0.164, 14.468], [3.018, 6.992, 15.749], [0.811, 7.602, 14.421]]}, "run_times": ["melt and quench of 2 cells with the learned potential PET-MAD, 64 runs (164 atoms): 3,773 to 7,438 s each on 4 vCPUs (AMD EPYC).", "r²SCAN relaxation, 128 runs (164 atoms): 340 to 8,489 s each on 16 vCPUs (AMD EPYC, Intel Xeon).", "HSE06 single point, 4 runs (164 atoms): 819 to 1,460 s each on 16 vCPUs (AMD EPYC)."]}